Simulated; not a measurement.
{"formula": "LaBi2O4I", "space_group": "P4/mmm", "property": "band gap", "method": {"name": "HSE06, without phonons or spin–orbit coupling, but for the values that name the coupling", "program": "dft", "known_error": "In our tests on 56 compounds of Tl, Pb or Bi, HSE06 without spin–orbit coupling missed the measured gap by 0.5 eV on average, and was usually too wide."}, "notes": ["The change that spin–orbit coupling makes to the gap is from HSE06 made self-consistent with it.", "In our tests on 16 gaps under 4 eV, HSE06 with the coupling was 0.2 eV narrower than measured on average, and it can be 1 eV narrower in an ionic crystal."], "values": {"band_gap_eV": 1.99, "gap_type": "indirect", "valence_top_at": "X", "conduction_bottom_at": "Γ", "least_direct_gap_eV": 2.43, "least_direct_gap_at": "Γ", "band_gap_with_spin_orbit_eV": 1.58, "least_direct_gap_with_spin_orbit_eV": 1.76}, "structure": {"cell": {"a": 4.008, "c": 9.791}, "sites": [["La", "1a", 0, 0, 0], ["Bi", "2h", 0.5, 0.5, 0.2607], ["O", "4i", 0, 0.5, 0.1539], ["I", "1b", 0, 0, 0.5]], "relaxed_in": "r²SCAN", "starting_structure": "a measured one from the Crystallography Open Database"}, "ground_state": {"method": "r²SCAN", "program": "dft", "energy_above_hull_meV_per_atom": 0, "band_gap_eV": 1.59, "band_gap_with_spin_orbit_eV": 1.2, "magnetic_order": "none"}, "run_times": {"this_property": ["HSE06 single point, 2 runs (8 atoms): 7 s (32 k-points) and 13 s (64 k-points) on 16 vCPUs (AMD EPYC).", "HSE06+SOC single point (8 atoms, 32 k-points): 33 s on 16 vCPUs (AMD EPYC).", "Together these used 14 vCPU-minutes."]}}